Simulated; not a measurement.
{"formula": "YFe2GaC", "space_group": "Cmcm", "property": "altermagnetism and spin splitting", "method": {"name": "r²SCAN", "program": "dft", "known_error": "Its classing of a given order agreed with a second analysis for all 137 antiferromagnets in our tests, so it is as sure as the calculated order and structure."}, "notes": ["The remaining notes are on the crystal's structure and ground state.", "r²SCAN puts the magnetic metals Cr, Fe and Co too low in energy beside many of their compounds, so one that has been made can seem unstable, most of all where that element is among its competing phases.", "r²SCAN can give a metal moments that are too large, or that the real one lacks, and can choose the wrong order."], "structure": {"cell": {"a": 3.642, "b": 10.804, "c": 7.271}, "sites": [["Y", "4c", 0, 0.4621, 0.25], ["Fe", "8f", 0, 0.1653, 0.054], ["Ga", "4c", 0, 0.7371, 0.25], ["C", "4a", 0, 0, 0]], "relaxed_in": "r²SCAN", "starting_structure": "a calculated one, made by putting other elements into a structure from the Materials Project or the Crystallography Open Database and relaxing it with the learned potential PET-OMat"}, "values": {"is_altermagnet": false, "largest_spin_moment_within_a_sphere_μB": 2.09, "best_other_order_less_best_altermagnet_meV_per_magnetic_atom": -215}, "ground_state": {"method": "r²SCAN", "program": "dft", "energy_above_hull_meV_per_atom": 54, "magnetic_order": "antiferromagnetic"}, "notes_on_the_results": {"notes": ["In the calculated order, spins are parallel out to 2.85 Å, and opposed in 1/3 of the Fe–Fe pairs at 3.65 Å and in none at 4.42 Å. The real crystal's pattern can be another.", "It isn't an altermagnet, since a translation takes one spin's atoms to the other's, which makes the two spins' bands the same at every k-point. Of the orders that were searched, the best altermagnet lies 215 meV per Fe higher. That compares the best order of each sort on the structure and k-points of the search's rougher runs, and so leaves out what each gains by relaxing."]}}